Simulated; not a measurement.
{"material": "amorphous Si₄₇Hf₃₂Y₂₁ oxide", "nominal_atomic_percent": {"Hf": 11.05, "O": 65.46, "Si": 16.23, "Y": 7.25}, "how_its_cells_were_made": "The learned potential PET-MAD-S 1.6 cooled 6 melts of about 100 atoms (starting temperature 4300 to 4500 K) at 94 to 99 K/ps, with its pressure corrected to DFT's, to 45% of their starting temperature, and then to 300 K in a few ps. VASP, in r²SCAN+rVV10 without spin, then relaxed each glass's atoms and volume at 0 K. Springs kept the hot anions from pairing. So fast a quench leaves more disorder than a real glass has, and the composition may really crystallise or unmix.", "cell": "Number 5 of 6. One cell's values scatter about the glass's.", "atoms_in_the_cell": {"Hf": 11, "O": 66, "Si": 16, "Y": 8}, "structure": {"method": "A learned potential's quench, last relaxed in r²SCAN+rVV10 by our DFT code.", "cubic_cell_side_angstrom": 10.882, "positions_angstrom": {"Hf": [[6.82, 9.25, 6.65], [1.66, 1.53, 5.41], [5.89, 3.3, 3.0], [6.02, 6.6, 4.86], [10.35, 8.35, 5.85], [7.28, 3.29, 6.32], [2.05, 2.34, 9.11], [1.7, 6.66, 4.61], [3.03, 4.41, 1.37], [5.35, 5.98, 8.04], [2.7, 9.97, 0.98]], "O": [[1.35, 7.39, 2.74], [0.81, 2.34, 7.19], [7.41, 9.42, 8.97], [0.35, 2.63, 10.12], [2.01, 4.91, 3.25], [1.1, 0.3, 9.0], [5.84, 2.96, 7.68], [4.18, 9.75, 10.46], [5.73, 7.5, 6.69], [1.89, 5.05, 5.97], [9.72, 4.37, 0.52], [3.89, 9.14, 2.45], [8.82, 4.16, 5.13], [9.75, 9.16, 3.94], [3.81, 1.43, 8.96], [1.68, 8.36, 0.34], [4.0, 0.71, 1.45], [8.4, 10.49, 1.22], [2.42, 0.78, 3.69], [8.58, 7.78, 7.02], [0.86, 3.19, 1.8], [1.14, 0.15, 1.04], [4.98, 5.04, 9.7], [2.74, 3.96, 8.16], [7.54, 6.87, 9.26], [9.42, 8.49, 10.49], [1.4, 8.39, 5.43], [2.61, 8.98, 8.47], [3.89, 7.0, 4.27], [5.01, 1.36, 3.72], [8.0, 6.32, 1.2], [9.0, 0.54, 9.34], [9.75, 5.6, 8.05], [8.93, 2.78, 7.2], [7.09, 4.18, 0.01], [3.67, 2.98, 2.74], [0.57, 3.06, 4.52], [5.62, 10.49, 5.52], [7.93, 4.12, 2.55], [7.06, 0.51, 7.52], [6.14, 4.45, 4.59], [10.27, 4.97, 3.14], [0.14, 9.52, 7.43], [4.72, 7.51, 9.26], [6.97, 1.78, 1.92], [5.05, 9.78, 7.9], [4.38, 5.22, 6.5], [8.68, 10.31, 5.88], [2.42, 0.11, 6.72], [1.56, 5.61, 0.58], [10.84, 0.42, 5.26], [6.8, 8.46, 0.42], [10.66, 6.44, 5.37], [7.22, 5.4, 7.19], [5.1, 4.6, 1.69], [8.02, 6.35, 3.97], [3.55, 6.74, 1.52], [6.99, 8.35, 4.8], [9.58, 1.83, 1.09], [9.05, 0.9, 3.45], [5.8, 7.24, 2.71], [3.12, 3.16, 10.77], [6.46, 0.87, 10.13], [6.98, 1.8, 4.91], [6.72, 10.33, 3.14], [3.34, 2.72, 5.91]], "Si": [[8.23, 4.74, 0.96], [3.61, 1.39, 2.86], [7.91, 8.29, 10.09], [4.17, 9.01, 9.0], [7.45, 0.21, 9.04], [8.44, 1.06, 1.95], [1.81, 7.03, 1.23], [8.76, 4.95, 3.76], [10.59, 3.02, 0.62], [0.68, 4.0, 3.23], [1.62, 10.09, 7.85], [8.4, 6.38, 7.86], [4.22, 7.61, 2.79], [9.54, 10.69, 4.52], [3.11, 4.2, 6.61], [6.24, 0.44, 4.31]], "Y": [[5.31, 2.91, 9.89], [10.37, 10.43, 10.76], [5.95, 10.52, 0.99], [7.92, 8.25, 2.72], [5.86, 6.28, 0.39], [9.95, 0.91, 7.42], [10.61, 4.32, 6.55], [4.72, 1.01, 7.1]]}}, "density": {"method": "The volume that VASP's r²SCAN+rVV10 gave after the learned potential's quench.", "known_error": "It was 4% from the measured density (root mean square) in 45 oxide glasses and dense films.", "g_per_cm3": 5.39}, "thermal_conductivity": {"method": "Calculated by the harmonic theory of Allen and Feldman, in r²SCAN+rVV10 without spin, by our plane-wave PAW DFT code. That relaxed the cell's atoms again at its volume, to 0.003 eV/Å, and found its force constants by perturbation theory, at 500 eV and Γ. They were interpolated to 4×4×4 wavevectors, with the long-ranged forces of the Born charges. A mode's diffusivity sums its couplings to the others by the heat flux, and we gave that sum's delta function a Gaussian's standard deviation of 1.3 meV, which is four spacings of the lower half of the modes. The modes have Bose–Einstein statistics, and the structure is frozen at every temperature. Anharmonicity, the long free paths of sound waves, any electrons' heat and a film's interfaces are left out.", "known_error": "It usually reads low, and it failed its check on films. For about 55 bulk oxide glasses at room temperature, it gave a median 0.8 of the measured value, and 0.65 to 1.1 for eight in ten. About a quarter of those were measured as diffusivities, which we multiplied by our own heat capacities. For 19 oxide and nitride films the median was 0.8 too, but that range was 0.5 to 1.6, and it predicted the changes between one laboratory's films no better than assuming none. In–Zn and In–Ga–Zn oxides read 0.45 to 0.75, and no oxide of Hf or Zr could be checked. Other temperatures are nearly unchecked, and the cold values can be much lower still, as Si₃N₄'s was at 100 K.", "at_300_k_w_per_m_k": 0.643, "along_x_y_and_z_at_300_k_w_per_m_k": [0.666, 0.665, 0.598], "by_temperature_w_per_m_k": {"100 K": 0.324, "150 K": 0.445, "200 K": 0.533, "250 K": 0.596, "300 K": 0.643, "400 K": 0.706, "500 K": 0.744, "600 K": 0.768}}, "dielectric_response": {"method": "Perturbation theory in r²SCAN+rVV10 by our DFT code, on a shifted 2×2×2 mesh, with the ions' part from the harmonic modes at Γ. One soft mode can dominate that part in a cell.", "known_error": "These weren't themselves checked against measurements. In 356 oxide cells both constants were a median 2% above those of a method in VASP, whose static constant erred by about 25% against measured oxides. That one was 1.6 to 1.8 times too high for five of nine films with much La or Zr, and only 0.4 to 0.6 of the four highest measured constants, those of Nb₂O₅, SrTa₂O₆, LaLuO₃ and a bismuth borate.", "electronic_dielectric_constant": 3.31, "static_dielectric_constant": 11.6, "mean_born_charges_e": {"Hf": 4.69, "O": -2.05, "Si": 3.37, "Y": 3.77}}, "run_times": ["r²SCAN+rVV10 relaxation, perturbation theory with a field and Allen–Feldman sums in our DFT code (101 atoms): 652 s on 16 vCPUs (AMD EPYC)."]}